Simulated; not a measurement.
{"formula": "PbZrO3", "space_group": "P4mm", "property": "spin–orbit splittings at the band edges", "method": {"name": "r²SCAN with spin–orbit coupling", "program": "dft", "known_error": "In our tests on 11 semiconductors with no atom heavier than tellurium, r²SCAN's split-off energies were typically 5% under the measured ones (in Carrier and Wei, arXiv:cond-mat/0403409), while its gaps are usually too narrow, and its spin splittings have had only one test against measurement (Sakano et al., arXiv:1205.3005)."}, "notes": ["The bands, and so the gap, were made self-consistent with spin–orbit coupling, with no atom moved.", "Coordinates of k are in the reciprocal axes of the conventional cell.", "The remaining notes are on the crystal's structure and ground state.", "The gap in r²SCAN is typically 20 to 30% too narrow, by our tests.", "With spin–orbit coupling a gap in r²SCAN is usually too narrow, so it needn't be nearer the real one than the gap without."], "caution": "The crystal's structure or ground state is in some doubt; see the notes after the results.", "structure": {"cell": {"a": 4.134, "c": 4.281}, "sites": [["Pb", "1a", 0, 0, 0], ["Zr", "1b", 0.5, 0.5, 0.4279], ["O", "1b", 0.5, 0.5, 0.8878], ["O", "2c", 0.5, 0, 0.3483]], "relaxed_in": "r²SCAN", "starting_structure": "a calculated one from the Open Quantum Materials Database"}, "values": {"r²SCAN_gap_without_the_coupling_eV": 2.6, "r²SCAN_gap_with_the_coupling_eV": 2.32, "valence_top_at": "near k = (0.49, 0, 0)", "conduction_bottom_at": "near k = (0.02, 0, 0.5)", "valence_spin_splitting_meV": 10, "valence_spin_splitting_coefficient_α_eV_Å": 0.32, "conduction_spin_splitting_meV": 36, "conduction_spin_splitting_coefficient_α_eV_Å": 0.57}, "ground_state": {"method": "r²SCAN", "program": "dft", "energy_above_hull_meV_per_atom": 48, "magnetic_order": "none"}, "notes_on_the_results": {"notes": ["Without the coupling, neither edge is a threefold level that lies clear of the other bands, so no split-off energy is given.", "Spins at the valence edge: the band's two branches lie 10 meV apart. The edge lies 0.016 Å⁻¹ from X, where time reversal makes them meet, and 2.3 meV higher than the band there. Near X they part by 2αk, with a linear coefficient α of 0.32 eV Å along [1 0 0], 0.14 along [0 1 0], and next to nothing at right angles to both. The spins circle round the point at right angles to k, in Rashba's pattern. Their component along any one axis makes up at most 84% of their squared length, with each direction of k weighted by its splitting squared. By the same measure, Rashba's pattern makes up 86%. The points that are equivalent to it, or nearly, have other axes, and over them all the share is 50%.", "Spins at the conduction edge: the band's two branches lie 36 meV apart. The edge lies 0.032 Å⁻¹ from Z, where time reversal makes them meet, and 8.8 meV lower than the band there. Near Z they part by 2αk, with a linear coefficient α of 0.57 eV Å across [0 0 1] and next to nothing along it. The spins circle round the point at right angles to k, in Rashba's pattern. Their component along any one axis makes up at most 50% of their squared length, with each direction of k weighted by its splitting squared. By the same measure, Rashba's pattern makes up 100%.", "The remaining notes are on the crystal's structure and ground state.", "Another structure of this formula, a measured one (COD 2003071) in space group Pbam, lies 14 meV per atom below the crystal."]}, "run_times": {"this_property": ["r²SCAN+SOC single point with band energies (5 atoms, 128 k-points, with a search for the band edges over many further k-points): 9 s on 16 vCPUs (AMD EPYC)."]}}